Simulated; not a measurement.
{"formula": "Mg2CdO3", "space_group": "P-3m1", "property": "surface energy and band edges", "of": {"face": "(1 0 -1 1)", "termination": "half a plane of Cd, with O at 0.35 Å beneath it as cut"}, "method": {"name": "r²SCAN on a slab, with HSE06 for the band edges that are marked so", "program": "dft", "known_error": "In our tests on ten faces, ionisation energies were on average 0.4 eV off in HSE06 and 0.8 in r²SCAN, and up to 1.1 and 1.7 too low (MgO), and seven faces' affinities 0.3 and 0.4 eV off on average, and up to 0.9 and 1.2; the surface energy is untested."}, "notes": ["The band edges are the crystal's own, and leave out the face's states in the gap.", "The cut leaves half of one plane on each side, and a face that ends in a whole plane can have very different values.", "The cut breaks 15.9 Mg–O (2.12 to 2.15 Å) and 12.0 Cd–O (2.32 Å) bonds per nm², for the two new faces together.", "The slab is bare and stoichiometric. A learned potential (PET-OMat) chose its cut and starting positions, from which r²SCAN relaxed it, with its middle held. A reconstruction may have been missed.", "The remaining notes are on the crystal's structure and ground state.", "The gap in r²SCAN is typically 20 to 30% too narrow, by our tests."], "structure": {"cell": {"a": 3.08, "c": 7.702}, "sites": [["Mg", "2d", "1/3", "2/3", 0.344], ["Cd", "1a", 0, 0, 0], ["O", "1b", 0, 0, 0.5], ["O", "2d", "1/3", "2/3", 0.8055]], "relaxed_in": "r²SCAN", "starting_structure": "a calculated one from the Open Quantum Materials Database", "slab": {"atoms": 84, "thickness_A": 17.6, "surface_cell": {"a": 6.16, "b": 8.3, "gamma": 79.3}}}, "values": {"surface_energy_J_per_m2": 1.35, "ionisation_energy_eV": 5.1, "electron_affinity_eV": 2.37, "ionisation_energy_hse06_eV": 5.63, "electron_affinity_hse06_eV": 1.99, "gap_at_face_eV": 2.03, "empty_surface_states_below_conduction_bottom_eV": 0.71, "tensile_surface_stress_averaged_over_directions_N_per_m": 2.0, "outer_atoms_move_out_from_slab_middle_A": {"Cd": 0.18}}, "ground_state": {"method": "r²SCAN", "program": "dft", "energy_above_hull_meV_per_atom": 53, "magnetic_order": "none"}, "notes_on_the_results": {"notes": ["Another cut of this face gives 1.29 J/m², as the mean of its two sides."]}, "run_times": {"this_property": ["The learned potential PET-OMat, first guess at the structure, which DFT may not use (6 atoms): 9 s on 4 vCPUs (Intel Xeon).", "The learned potential PET-OMat, screening and relaxations of candidate slabs, 3 runs (at most 128 atoms): from 40 s (1 face) to 3.3 min (13 faces) on 16 vCPUs (AMD EPYC), summing to 4.7 min.", "r²SCAN relaxation in a fixed cell (30 atoms, 12 k-points, cell with vacuum, 4 steps): 36 s on 4 vCPUs (Intel Xeon Platinum 8488C).", "r²SCAN single point, 2 runs: 5 s (6 atoms, 231 k-points) and 34 s (30 atoms, 21 k-points, cell with vacuum) on 4 vCPUs.", "r²SCAN relaxation in a fixed cell, 7 runs (cell with vacuum): from 12 s (30 atoms, 18 k-points, 4 steps) to 39 s (84 atoms, 6 k-points, 5 steps) on 16 vCPUs (AMD EPYC), summing to 3.0 min.", "r²SCAN single point, 9 runs (cell with vacuum): from 10 s (60 atoms, 4 k-points) to 48 s (84 atoms, 12 k-points) on 16 vCPUs, summing to 3.6 min.", "r²SCAN single point, 5 runs: from 8 s (6 atoms, 189 k-points) to 21 s (30 atoms, 21 k-points, cell with vacuum) on 4 vCPUs (AMD EPYC), summing to 73 s.", "r²SCAN single point with band energies, 4 runs (cell with vacuum): from 23 s (42 atoms, 21 k-points, bands at 28 k-points) to 90 s (84 atoms, 12 k-points, bands at 20 k-points) on 16 vCPUs (AMD EPYC), summing to 3.4 min.", "r²SCAN single point with band energies (6 atoms, 144 k-points, bands at 1 k-point): 5 s on 4 vCPUs (AMD EPYC).", "HSE06 single point with band energies (6 atoms, 144 k-points, bands at 3 k-points): 7 s on 16 vCPUs (AMD EPYC).", "HSE06 single point, 4 runs (cell with vacuum): from 25 s (30 atoms, 8 k-points) to 56 s (60 atoms, 4 k-points) on 16 vCPUs (AMD EPYC), summing to 2.8 min.", "Together these used 4.9 vCPU-hours.", "These runs were for 4 cuts of its faces together."]}}